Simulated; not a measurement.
{"formula": "Li2SrPaCl8", "space_group": "Cmmm", "property": "refractive index and optical absorption", "method": {"name": "r²SCAN+rVV10 by independent particles, moved to HSE06's gap, without excitons, local fields, phonons or spin–orbit coupling", "program": "dft", "known_error": "We have no test on magnets, and in our tests on 54 other crystals with direct gaps over 1.2 eV, it missed the refractive index measured below the gap by 3% on average."}, "notes": ["Spin–orbit coupling, which is left out, splits a partly filled f shell, and may change the gap and this spectrum markedly.", "The onsets share the error of HSE06's gap. We have no test on such magnets, and in our tests on four magnetic dioxides of actinides HSE06 missed the measured gap by 0.3 eV on average.", "Coordinates of k are in the reciprocal axes of the conventional cell.", "The remaining notes are on the crystal's structure and ground state.", "Few compounds of Pa have been made, so a missing competing phase is likelier than usual.", "A partly filled 5f shell has several states in r²SCAN, and a calculation can end in one that is up to 0.1 eV per atom above the lowest, with another gap and another ranking of the magnetic orders.", "r²SCAN puts the filled 5f levels of protactinium too high and the empty ones too low, so the real gap may be much wider than r²SCAN's, as it was by 1.5 to 2 eV in our tests of three dioxides.", "With spin–orbit coupling a gap in r²SCAN+rVV10 is usually too narrow, so it needn't be nearer the real one than the gap without.", "r²SCAN+rVV10 can choose the wrong magnetic order, or give one to a crystal that really has none."], "caution": "Some of these results are doubtful; see the notes after them.", "structure": {"cell": {"a": 8.418, "b": 8.922, "c": 8.631}, "sites": [["Li", "4k", 0, 0, 0.1964], ["Sr", "2b", 0.5, 0, 0], ["Pa", "2c", 0.5, 0, 0.5], ["Cl", "4i", 0, 0.1869, 0], ["Cl", "4j", 0, 0.209, 0.5], ["Cl", "8o", 0.2868, 0, 0.2684]], "relaxed_in": "r²SCAN+rVV10", "starting_structure": "a calculated one from the Alexandria database"}, "values": {"refractive_index_at_long_wavelengths": 1.67, "electronic_permittivity": 2.77, "refractive_index_at_589_nm": 1.69, "refractive_index_at_589_nm_by_polarisation": {"along a": 1.66, "along b": 1.71, "along c": 1.69}, "birefringence_at_long_wavelengths": 0.043, "birefringence_at_589_nm": 0.046, "abbe_number": 48, "onset_of_direct_absorption_at_1_per_μm_eV": 4.53, "onset_above_band_gap_eV": 1.26, "onset_of_direct_absorption_at_10_per_μm_eV": 6.45, "direct_absorption_at_589_nm_per_μm": 0, "efficiency_of_an_ideal_solar_cell_0.5_μm_thick_by_direct_absorption_percent": 0.1}, "ground_state": {"method": "r²SCAN+rVV10", "program": "dft", "energy_above_hull_meV_per_atom": 73, "magnetic_order": "ferromagnetic", "kind_of_order_is_decided_in_this_method": false}, "notes_on_the_results": {"notes": ["Every transition is moved up by 2.11 eV, which makes the least direct gap 3.29 eV, as in HSE06. That is also its band gap, to within 0.02 eV.", "The transition across r²SCAN+rVV10's least direct gap, at the zone-boundary point k = (0, 1, 0.5), is forbidden or nearly so: its Kane energy 2|p|²/m is under 0.01 eV. No transition at that point up to 3.0 eV higher has a mean Kane energy of 1 eV.", "Direct absorption that is under 1 per μm, but can still matter in a thick piece, begins at the least direct gap of 3.29 eV.", "Some polarisation reaches 1 per μm at 4.40 eV, and each has done so by 5.07 eV. But they don't all reach it at once until 6.05 eV. By axis, it is first reached at 5.07 eV along a, 4.40 eV along b and 5.02 eV along c.", "Up to 10 eV, the mean ε₂, smoothed by 0.1 eV, has peaks of 0.24 at 5.2 eV, 1.1 at 6.9 eV and 3.3 at 8.9 eV.", "The shift exceeds the gap that it corrects, so the strength of the absorption near the edge is uncertain. Where that absorption is strong, the index is uncertain too, even at long wavelengths. In a magnet one shift for all transitions is crude, and those within an ion's own shell, which colour many such crystals, are missing. With Pa, spin–orbit coupling could lower the edge by anything from almost nothing to about 1.2 eV, and no value from this spectrum is corrected for that. If p, d or f levels of Pa form a band edge, spin–orbit coupling mixes them, which can brighten a weak or forbidden transition, though not one that parity forbids, and can shrink the spread between polarisations. r²SCAN+rVV10 misplaces the f levels of Pa, so the transitions from or to them are unreliable.", "The remaining notes are on the crystal's structure and ground state.", "The ground state's moments on protactinium are the spins alone, without the orbital moments that spin–orbit coupling brings. The real moments on protactinium, and their order, may be quite different, or they may vanish.", "The magnetic order is undecided, since the lowest states are too close to rank with confidence.", "The gap depends on the order: in r²SCAN+rVV10 and on the same k-points, another state, with opposed spins and no net moment, has a gap that is 0.06 eV wider."]}, "run_times": {"this_property": ["HSE06 single point, 2 runs (12 atoms, 32 k-points, spin-polarised): 2.2 to 3.5 min each on 16 vCPUs (Intel Xeon).", "PBEsol+U single point, 2 runs (12 atoms, 8 k-points, spin-polarised): 13 to 15 s each on 4 vCPUs (Intel Xeon).", "PBEsol+U search for the lowest filling of the orbitals (12 atoms, 8 k-points, spin-polarised, light settings): 32 s on 4 vCPUs (Intel Xeon).", "r²SCAN+rVV10 single point with independent-particle optics, 2 runs (12 atoms, 6×6×6 k-mesh, spin-polarised): 70 s (1 k-point for the optics, 36 empty bands) and 10 min (76 empty bands, k·p interpolation between the k-points) on 16 vCPUs (Intel Xeon).", "Together these used 4.7 vCPU-hours."]}}